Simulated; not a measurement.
{"formula": "CaCo2B2", "space_group": "I4/mmm", "property": "electric field gradients and quadrupole couplings", "method": {"name": "r²SCAN", "program": "dft", "known_error": "In our tests on 74 crystals, 83 quadrupole couplings of various elements lay typically 10% from the measured ones, and within 25% four times in five, though small ones can be far off."}, "notes": ["The gradients are for atoms at rest. Vzz is the tensor's principal value of largest size. A coupling is the size of eQVzz/h, for the isotope's tabulated quadrupole moment Q (Stone, IAEA, INDC(NDS)-0833, 2021)."], "caution": "Some of these results are doubtful; see the notes after them.", "structure": {"cell": {"a": 3.561, "c": 9.757}, "sites": [["Ca", "2a", 0, 0, 0], ["Co", "4d", 0, 0.5, 0.25], ["B", "4e", 0, 0, 0.3308]], "relaxed_in": "r²SCAN", "starting_structure": "a calculated one from the Open Quantum Materials Database"}, "values": {"sites": {"Ca": {"Vzz_1e21_V_per_m2": -3.77, "asymmetry": 0.0, "isotope": "43Ca", "quadrupole_coupling_size_MHz": 3.72, "highest_NQR_line_MHz": 0.798}, "Co": {"Vzz_1e21_V_per_m2": 2.53, "asymmetry": 0.0, "isotope": "59Co", "quadrupole_coupling_size_MHz": 25.7, "highest_NQR_line_MHz": 5.51}, "B": {"Vzz_1e21_V_per_m2": 1.22, "asymmetry": 0.0, "Vzz_axis": "along c", "isotope": "11B", "quadrupole_coupling_size_MHz": 1.2, "highest_NQR_line_MHz": 0.599}}}, "ground_state": {"method": "r²SCAN", "program": "dft", "energy_above_hull_meV_per_atom": 0, "magnetic_order": "none"}, "notes_on_the_results": {"notes": ["By Löwdin's projections, B's p orbital along the axis of Vzz holds 0.83 electrons, and the two across it 0.92 each on average. These counts move charge from anions to cations, so they compare only between sites with like neighbours, and to about 0.03 electron. In our tests an imbalance of under 0.2 electron followed the gradient poorly.", "At Ca and Co, a coarser mesh of k-points may change the gradient by up to a quarter, or by 0.04 × 10²¹ V/m² where it is small."]}, "run_times": {"this_property": ["r²SCAN single point with electric field gradients, 2 runs (5 atoms): 19 s (3,087 k-points) and 32 s (6,561 k-points) on 4 vCPUs (AMD EPYC).", "r²SCAN single point (5 atoms, 1,600 k-points): 11 s on 4 vCPUs (AMD EPYC).", "Together these used 4.1 vCPU-minutes."]}}